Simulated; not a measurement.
{"formula": "YRu2SiP", "space_group": "I4mm", "property": "plasma frequency and Fermi velocity", "method": {"name": "r²SCAN", "program": "The DFT code and BoltzTraP2 26.3.1", "known_error": "In our tests on 28 metals, its plasma frequencies missed the measured ones by 13% in the median and were mostly too high, most of all in the magnets Fe and FeSn, at 1.7 and 2.6 times the measured."}, "notes": ["BoltzTraP2 interpolated the bands from 264 irreducible k-points. The sums over the Fermi surface are at 300 K, without spin–orbit coupling. The plasma frequency is Drude's, unscreened. All electrons are taken to have one mean free path λ, which isn't calculated. Correlations that make electrons heavier are left out."], "structure": {"cell": {"a": 4.095, "c": 9.533}, "sites": [["Y", "2a", 0, 0, 0], ["Ru", "4b", 0, 0.5, 0.246], ["Si", "2a", 0, 0, 0.3712], ["P", "2a", 0, 0, 0.6289]], "relaxed_in": "r²SCAN", "starting_structure": "a calculated one from the Open Quantum Materials Database"}, "values": {"plasma_frequency_eV": 4.8, "rms_fermi_velocity_1e5_m_per_s": 6.75, "resistivity_times_mean_free_path_1e-16_ohm_m2": 14.6, "lowest_plasma_frequency_eV": 4.15, "highest_plasma_frequency_eV": 5.89, "resistivity_times_mean_free_path_along_best_axis_1e-16_ohm_m2": 9.84, "resistivity_times_mean_free_path_along_worst_axis_1e-16_ohm_m2": 19.2}, "ground_state": {"method": "r²SCAN", "program": "dft", "energy_above_hull_meV_per_atom": 0, "magnetic_order": "none"}, "notes_on_the_results": {"notes": ["The plasma frequency is 4.15 eV in the ab plane and 5.89 along c, with a root mean square of 4.80. On their own k-mesh, these sums have 0.31 states per eV and atom at the Fermi level.", "The resistivity times λ is 19.2 × 10⁻¹⁶ Ω m² in the ab plane and 9.84 along c, with a harmonic mean of 14.6."]}, "run_times": {"this_property": ["r²SCAN single point with band energies, 3 runs (5 atoms, 576 k-points): from 10 s (bands at 89 k-points) to 17 s (bands at 320 k-points) on 4 vCPUs (AMD EPYC), summing to 41 s.", "BoltzTraP2, band interpolation and Boltzmann transport, 2 runs (5 atoms, 5 bands): 7 s (89 irreducible k-points) and 8 s (264 irreducible k-points) on 4 vCPUs (Intel Xeon).", "Together these used 3.7 vCPU-minutes."]}}